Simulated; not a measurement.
{"formula": "SrPd3Si2", "space_group": "Imma", "property": "electric field gradients and quadrupole couplings", "method": {"name": "r²SCAN", "program": "our DFT code", "known_error": "In our tests on 74 crystals, 83 quadrupole couplings of various elements lay typically 10% from the measured ones, and within 25% four times in five, though small ones can be far off."}, "notes": ["The gradients are for atoms at rest. Vzz is the tensor's principal value of largest size. A coupling is the size of eQVzz/h, for the isotope's tabulated quadrupole moment Q (Stone, IAEA, INDC(NDS)-0833, 2021). A site's number counts its element's sites in the structure's order."], "caution": "Some of these results are doubtful; see the notes after them.", "values": {"sites": {"Sr": {"Vzz_1e21_V_per_m2": 8.44, "asymmetry": 0.21, "isotope": "87Sr", "quadrupole_coupling_size_MHz": 62.3, "highest_NQR_line_MHz": 10.3}, "Pd1": {"Vzz_1e21_V_per_m2": 5.2, "asymmetry": 0.13, "Vzz_axis": "at 65° to its shortest bond (to Si)", "isotope": "105Pd", "quadrupole_coupling_size_MHz": 82.9, "highest_NQR_line_MHz": 24.8}, "Pd2": {"Vzz_1e21_V_per_m2": -3.78, "asymmetry": 0.83, "Vzz_axis": "along a", "isotope": "105Pd", "quadrupole_coupling_size_MHz": 60.3, "highest_NQR_line_MHz": 16.4}, "Si": {"Vzz_1e21_V_per_m2": 2.27, "asymmetry": 0.64}}}, "structure": {"cell": {"a": 7.146, "b": 10.18, "c": 5.775}, "sites": [["Sr", "4e", 0, 0.25, 0.7145], ["Pd", "4c", 0.25, 0.25, 0.25], ["Pd", "8f", 0.2957, 0, 0], ["Si", "8h", 0, 0.0774, 0.1854]], "relaxed_in": "r²SCAN", "starting_structure": "a guess, made by putting other elements into another crystal's structure, and relaxing or resizing it with learned potentials"}, "ground_state": {"method": "r²SCAN", "program": "our DFT code", "energy_above_hull_meV_per_atom": 0, "magnetic_order": "none"}, "notes_on_the_results": {"notes": ["By Löwdin's projections, Pd1's d orbitals hold 9.33 electrons, and dxy + dx²−y² − (dxz + dyz)/2 − dz² is −0.11, with z along the axis of Vzz; Pd2's d orbitals hold 9.29 electrons, and dxy + dx²−y² − (dxz + dyz)/2 − dz² is +0.12, with z along the axis of Vzz. These counts move charge from anions to cations, so they compare only between sites with like neighbours, and to about 0.03 electron. A positive imbalance makes Vzz more positive, but uneven p orbitals, which aren't counted, often outweigh it.", "The gradient at Pd1 and Pd2 is what is left of large parts that cancel. In our repeats of gradients over 0.3 × 10²¹ V/m² that passed our other checks, our DFT code's and VASP's sizes differed by over a quarter at 3 of 36 sites of Pd and 12 of 55 of Pt.", "At Sr and Si, a coarser mesh of k-points may change the gradient by up to a quarter, or by 0.04 × 10²¹ V/m² where it is small.", "Where the asymmetry is near 1, Vzz's sign and axis say little.", "The remaining notes are on the crystal's structure and ground state.", "The crystal's relaxation began in space group Imm2 with 12 atoms in the primitive cell, and ended within 0.03 Å of the higher symmetry of space group Imma."]}, "run_times": {"this_property": ["Our DFT code, r²SCAN single point with electric field gradients, 2 runs (12 atoms): 10 s (576 k-points) and 17 s (1,152 k-points) on 16 vCPUs (AMD EPYC).", "Our DFT code, r²SCAN single point (12 atoms, 576 k-points): 15 s on 16 vCPUs (AMD EPYC).", "Together these used 11 vCPU-minutes."]}}